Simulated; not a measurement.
{"formula": "PtZn2", "space_group": "Immm", "property": "relaxed structure and formation energy", "method": {"name": "r²SCAN", "program": "our DFT code", "known_error": "On alloys and other crystals with few anions or none in our tests, it missed measured formation enthalpies by 0.05 eV per atom and volumes by 1.5% on average. Its competing phases and elements may have used any of our builds. Put on one zero, their energies agreed within 0.13 meV per atom in nine of ten, but about one magnetic run in fifty ended in another state."}, "notes": ["A learned potential took the relaxation's first steps, and DFT finished it. No distortion of lower symmetry was looked for, except any that an order of spins or orbitals brings, so the crystal may be unstable against one.", "The values with spin–orbit coupling rest on a further run, with no atom moved. All the others leave it out. In our tests on six compounds, our DFT code and VASP differed by 0.01 eV per atom on average in the coupling's effect on the formation energy.", "The hull is built from a list of measured and predicted phases of these elements, in the same method. Most of those were relaxed by a learned potential and then loosely by DFT, which in a few left the potential's cell as it was.", "In our tests the cohesive energies of 22 transition metals missed by 0.4 eV per atom on average, and a compound carries its elements' errors in proportion.", "The states at the Fermi level are averaged over about 0.1 eV.", "The formation energy is relative to fcc Pt and hcp Zn."], "structure": {"cell": {"a": 2.803, "b": 3.719, "c": 8.11}, "sites": [["Pt", "2a", 0, 0, 0], ["Zn", "4i", 0, 0, 0.3353]], "relaxed_in": "r²SCAN", "before_relaxation": {"source": "a calculated one from the Alexandria database", "space_group": "Immm", "cell": {"a": 2.823, "b": 3.78, "c": 8.203}, "sites": [["Pt", "2a", 0, 0, 0], ["Zn", "4i", 0, 0, 0.3355]]}}, "values": {"formation_energy_eV_per_atom": -0.48, "energy_above_hull_meV_per_atom": 33, "cohesive_energy_eV_per_atom": 3.35, "band_gap_eV": 0.0, "states_at_fermi_level_per_eV_per_atom": 0.26, "unenhanced_sommerfeld_coefficient_mJ_per_K2_per_mol_of_atoms": 0.6, "density_g_per_cm3": 12.8, "volume_Å3_per_atom": 14.09, "magnetic_order": "none", "formation_energy_with_spin_orbit_eV_per_atom": -0.457, "band_gap_with_spin_orbit_eV": 0.0, "states_at_fermi_level_with_spin_orbit_per_eV_per_atom": 0.26, "dimensions_of_bonding": 3, "is_polar": false, "nearest_neighbours_Å": {"Zn–Zn": 2.67, "Pt–Zn": 2.68}, "neighbours": {"Pt": "10 Zn (8 at 2.68 and 2 at 2.72 Å) and 2 Pt at 2.80 Å [cuboctahedron]", "Zn": "7 Zn (1 at 2.67, 4 at 2.71 and 2 at 2.80 Å) and 5 Pt (4 at 2.68 and 1 at 2.72 Å) [cuboctahedron]"}, "lowest_mixture_of_other_formulas": [{"formula": "Pt7Zn12", "space_group": "Pbam", "share_of_atoms": 0.704, "formation_energy_eV_per_atom": -0.542, "structure_is_from": "the Materials Project"}, {"formula": "PtZn3", "space_group": "I4/mmm", "share_of_atoms": 0.296, "formation_energy_eV_per_atom": -0.441, "structure_is_from": "the Materials Project"}], "energy_above_that_mixture_meV_per_atom": 32}, "notes_on_the_results": {"notes": ["The crystal lies 33 meV per atom above another structure of this formula, one from Alexandria in space group Cmcm. That structure has a formation energy of −0.512 eV per atom and 14.1 Å³ per atom, and is listed with 6 atoms in its primitive cell. On its own mesh of k-points, that structure's gap is zero in r²SCAN.", "No lower state came from starting with parallel spins."]}, "run_times": {"relaxation_and_ground_state": ["The learned potential PET-MAD, first guess at the structure, which DFT may not use (3 atoms): 18 s on 4 vCPUs (AMD EPYC).", "Our DFT code, r²SCAN single point, 4 runs (3 atoms): from 8 s (960 k-points, light settings) to 12 s (960 k-points, spin-polarised, light settings) on 4 vCPUs (Intel Xeon), summing to 40 s.", "Our DFT code, r²SCAN relaxation (3 atoms, 960 k-points, 6 steps): 18 s on 4 vCPUs (Intel Xeon).", "Our DFT code, r²SCAN relaxation (3 atoms, 5,488 k-points, 7 steps): 12 s on 16 vCPUs (Intel Xeon).", "Our DFT code, r²SCAN single point with band energies (3 atoms, 1,125 k-points, bands at 711 k-points): 16 s on 4 vCPUs (Intel Xeon).", "Our DFT code, r²SCAN single point with density of states (3 atoms, 3,087 k-points): 25 s on 4 vCPUs (Intel Xeon).", "Our DFT code, r²SCAN+SOC single point with density of states (3 atoms, 3,087 k-points): 18 s on 16 vCPUs (Intel Xeon).", "Together these used 16 vCPU-minutes."]}}